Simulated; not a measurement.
{"formula": "LiTi8O16", "space_group": "P1", "property": "Bader charges", "method": {"name": "r²SCAN+U (U = 1.4 eV on Ti), with Bader's analysis of the density", "program": "our DFT code", "known_error": "In our tests on over 100 crystals, our DFT code's and VASP's mean charges of an element differed by 0.01 e in the median, and by about 0.3 e at most, in perchlorates, where our DFT code's match a calculation with all the electrons."}, "notes": ["Sites are numbered by element in the order of the structure's list, and are given only where an element's atoms differ by 0.05 e or more.", "A Bader charge is not an oxidation state: in a salt it's usually smaller, and in an alloy it also counts how the atoms share the space.", "Our own script averages the atoms' charges, and gives any maximum of the density on a bond between two like atoms of a non-metal or metalloid to those atoms.", "The remaining notes are on the crystal's structure and ground state.", "r²SCAN+U can choose the wrong magnetic order, or give one to a crystal that really has none.", "A U can give moments to a compound with one d electron that really has none, as it does the metal SrVO₃, and VO₂, whose ions really pair."], "caution": "The crystal's structure or ground state is in some doubt; see the notes after the results.", "values": {"mean_charges_e": {"Li": 0.88, "Ti": 2.36, "O": -1.24}, "charges_of_unlike_sites_e": {"Ti1": 2.39, "Ti2": 2.39, "Ti3": 2.41, "Ti4": 2.37, "Ti5": 2.16, "Ti6": 2.41, "Ti7": 2.39, "Ti8": 2.39, "O1": -1.23, "O2": -1.22, "O3": -1.28, "O4": -1.31, "O5": -1.19, "O6": -1.2, "O7": -1.28, "O8": -1.18, "O9": -1.24, "O10": -1.23, "O11": -1.23, "O12": -1.25, "O13": -1.19, "O14": -1.27, "O15": -1.29, "O16": -1.19}, "mean_basin_volumes_Å3": {"Li": 2.6, "Ti": 7.0, "O": 12.8}}, "structure": {"cell": {"a": 5.164, "b": 5.511, "c": 9.263, "alpha": 89.07, "beta": 89.32, "gamma": 89.25}, "sites": [["Li", "1a", 0.0064, 0.0065, -0.0056], ["Ti", "1a", 0.1837, 0.715, 0.7652], ["Ti", "1a", 0.1861, 0.2165, 0.5345], ["Ti", "1a", 0.4186, 0.7257, 0.2701], ["Ti", "1a", 0.4429, 0.2311, 0.0264], ["Ti", "1a", 0.6633, 0.0145, 0.7681], ["Ti", "1a", 0.6835, 0.5242, 0.5287], ["Ti", "1a", 0.9176, 0.0274, 0.2834], ["Ti", "1a", 0.9262, 0.5171, 0.0341], ["O", "1a", 0.0235, 0.0056, 0.6663], ["O", "1a", 0.0131, 0.506, 0.6325], ["O", "1a", 0.0943, 0.7473, 0.1637], ["O", "1a", 0.0988, 0.2358, 0.1347], ["O", "1a", 0.2382, 0.976, 0.3887], ["O", "1a", 0.2481, 0.4783, 0.9128], ["O", "1a", 0.3469, 0.98, 0.8981], ["O", "1a", 0.373, 0.4811, 0.4092], ["O", "1a", 0.5124, 0.2374, 0.6285], ["O", "1a", 0.5097, 0.7226, 0.6685], ["O", "1a", 0.5979, 0.5156, 0.1334], ["O", "1a", 0.6038, 0.0129, 0.169], ["O", "1a", 0.7372, 0.7745, 0.391], ["O", "1a", 0.761, 0.2572, 0.9213], ["O", "1a", 0.8646, 0.7605, 0.8902], ["O", "1a", 0.8718, 0.2749, 0.4136]], "relaxed_in": "r²SCAN+U (U = 1.4 eV on Ti)", "starting_structure": "a calculated one from the Materials Project"}, "ground_state": {"method": "r²SCAN+U", "program": "our DFT code", "energy_above_hull_meV_per_atom": 20, "magnetic_order": "ferromagnetic", "kind_of_order_is_decided_in_this_method": false}, "notes_on_the_results": {"notes": ["The remaining notes are on the crystal's structure and ground state.", "The magnetic order is undecided, since the lowest states are too close to rank with confidence."]}, "run_times": {"this_property": ["Our DFT code, r²SCAN+U single point with Bader charges (25 atoms, 150 k-points, spin-polarised): 50 s on 16 vCPUs (AMD EPYC)."]}}